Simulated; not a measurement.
{"material": "amorphous Si₈₁Sr₁₉ oxynitride with 56% N", "nominal_atomic_percent": {"N": 32.8, "O": 25.77, "Si": 33.55, "Sr": 7.87}, "how_its_cells_were_made": "The learned potential PET-MAD-S 1.6 cooled 6 melts of about 100 atoms (starting temperature 3700 to 4300 K) at 80 to 94 K/ps, with its pressure corrected to DFT's, to 45% of their starting temperature, and then to 300 K in a few ps. VASP, in r²SCAN+rVV10 without spin, then relaxed each glass's atoms and volume at 0 K. Springs kept the hot anions from pairing. So fast a quench leaves more disorder than a real glass has, and the composition may really crystallise or unmix.", "cell": "Number 2 of 6. One cell's values scatter about the glass's.", "atoms_in_the_cell": {"N": 32, "O": 26, "Si": 33, "Sr": 8}, "structure": {"method": "A learned potential's quench, last relaxed in r²SCAN+rVV10 by our DFT code.", "cubic_cell_side_angstrom": 10.883, "positions_angstrom": {"N": [[5.04, 9.3, 4.34], [8.19, 9.4, 2.4], [3.57, 6.75, 3.58], [7.38, 7.44, 8.29], [7.68, 1.72, 10.67], [9.13, 3.93, 5.12], [9.18, 6.63, 10.11], [1.81, 4.05, 8.12], [4.36, 5.99, 0.96], [4.23, 1.21, 4.91], [4.39, 8.62, 1.63], [6.7, 0.66, 3.94], [3.48, 4.29, 2.53], [7.83, 4.67, 10.33], [6.27, 7.04, 5.7], [2.8, 4.83, 5.35], [9.35, 9.06, 7.18], [10.35, 8.52, 4.29], [8.97, 6.7, 5.9], [10.24, 7.77, 1.54], [1.5, 6.28, 1.68], [6.66, 7.51, 0.2], [0.05, 8.83, 9.72], [9.86, 4.89, 1.49], [6.28, 10.23, 0.46], [7.17, 4.79, 7.11], [4.23, 3.86, 7.65], [2.01, 2.15, 6.26], [6.31, 9.55, 6.97], [3.39, 3.7, 10.66], [2.88, 1.66, 8.89], [1.3, 8.33, 7.22]], "O": [[9.86, 4.38, 7.59], [0.98, 0.05, 7.75], [9.31, 0.15, 4.17], [7.75, 10.45, 8.96], [5.4, 0.62, 9.16], [4.42, 0.29, 2.37], [8.32, 2.21, 6.97], [6.13, 3.12, 9.06], [7.8, 9.08, 4.91], [0.11, 2.17, 8.46], [1.15, 1.1, 0.92], [8.69, 9.21, 10.83], [7.89, 5.66, 3.67], [6.08, 7.21, 3.06], [5.49, 4.83, 4.3], [10.41, 2.05, 2.68], [10.57, 5.89, 3.76], [5.75, 5.74, 9.15], [3.37, 10.02, 8.16], [2.34, 10.32, 5.66], [5.89, 3.53, 0.91], [3.98, 7.98, 10.05], [3.61, 10.64, 10.81], [0.07, 10.16, 2.17], [1.59, 0.96, 3.74], [10.69, 4.21, 10.04]], "Si": [[2.62, 0.98, 5.05], [1.54, 1.6, 7.84], [9.82, 8.03, 10.75], [9.91, 9.0, 2.73], [7.92, 10.45, 3.74], [3.05, 5.99, 2.07], [2.77, 3.8, 6.63], [3.81, 0.3, 9.28], [10.74, 6.18, 2.09], [3.22, 3.39, 9.08], [3.86, 4.98, 4.09], [8.56, 3.76, 6.71], [2.05, 9.82, 7.16], [6.23, 8.79, 5.49], [10.78, 8.68, 8.08], [7.5, 6.47, 6.85], [0.16, 3.83, 8.51], [7.66, 9.15, 7.93], [4.41, 4.26, 0.97], [4.68, 8.04, 3.21], [9.23, 5.51, 4.63], [9.28, 8.38, 5.52], [0.56, 0.85, 2.41], [5.09, 0.22, 3.88], [7.38, 6.42, 9.85], [5.8, 4.43, 8.16], [4.92, 7.44, 0.35], [7.39, 8.97, 0.91], [6.8, 0.4, 10.07], [4.71, 10.23, 1.1], [6.45, 6.14, 4.2], [9.42, 5.07, 10.78], [6.93, 3.22, 10.49]], "Sr": [[10.34, 1.76, 5.33], [6.12, 1.3, 6.7], [1.23, 3.52, 1.25], [1.45, 7.09, 4.99], [10.04, 0.56, 10.27], [4.54, 7.62, 7.91], [8.17, 3.02, 2.73], [1.89, 8.75, 0.55]]}}, "density": {"method": "The volume that VASP's r²SCAN+rVV10 gave after the learned potential's quench.", "known_error": "It was 4% from the measured density (root mean square) in 45 oxide glasses and dense films.", "g_per_cm3": 3.21}, "thermal_conductivity": {"method": "Calculated by the harmonic theory of Allen and Feldman, in r²SCAN+rVV10 without spin, by our plane-wave PAW DFT code. That relaxed the cell's atoms again at its volume, to 0.003 eV/Å, and found its force constants by perturbation theory, at 500 eV and Γ. They were interpolated to 4×4×4 wavevectors, with the long-ranged forces of the Born charges. A mode's diffusivity sums its couplings to the others by the heat flux, and we gave that sum's delta function a Gaussian's standard deviation of 1.6 meV, which is four spacings of the lower half of the modes. The modes have Bose–Einstein statistics, and the structure is frozen at every temperature. Anharmonicity, the long free paths of sound waves, any electrons' heat and a film's interfaces are left out.", "known_error": "It usually reads low, and it failed its check on films. For about 55 bulk oxide glasses at room temperature, it gave a median 0.8 of the measured value, and 0.65 to 1.1 for eight in ten. About a quarter of those were measured as diffusivities, which we multiplied by our own heat capacities. For 19 oxide and nitride films the median was 0.8 too, but that range was 0.5 to 1.6, and it predicted the changes between one laboratory's films no better than assuming none. In–Zn and In–Ga–Zn oxides read 0.45 to 0.75, and no oxide of Hf or Zr could be checked. Other temperatures are nearly unchecked, and the cold values can be much lower still, as Si₃N₄'s was at 100 K.", "at_300_k_w_per_m_k": 0.853, "along_x_y_and_z_at_300_k_w_per_m_k": [0.876, 0.738, 0.945], "by_temperature_w_per_m_k": {"100 K": 0.359, "150 K": 0.54, "200 K": 0.675, "250 K": 0.776, "300 K": 0.853, "400 K": 0.958, "500 K": 1.02, "600 K": 1.06}}, "dielectric_response": {"method": "Perturbation theory in r²SCAN+rVV10 by our DFT code, on a shifted 2×2×2 mesh, with the ions' part from the harmonic modes at Γ. One soft mode can dominate that part in a cell.", "known_error": "These weren't themselves checked against measurements. In 356 oxide cells both constants were a median 2% above those of a method in VASP, whose static constant erred by about 25% against measured oxides. That one was 1.6 to 1.8 times too high for five of nine films with much La or Zr, and only 0.4 to 0.6 of the four highest measured constants, those of Nb₂O₅, SrTa₂O₆, LaLuO₃ and a bismuth borate.", "electronic_dielectric_constant": 3.29, "static_dielectric_constant": 8.65, "mean_born_charges_e": {"N": -2.27, "O": -1.94, "Si": 3.12, "Sr": 2.5}}, "run_times": ["r²SCAN+rVV10 relaxation, perturbation theory with a field and Allen–Feldman sums in our DFT code (99 atoms): 344 s on 16 vCPUs (AMD EPYC)."]}